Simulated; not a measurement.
{"step": "SiH3N(CH3)2* → SiH2N(CH3)2* + H*", "covered_by": "Cl*, 8 in the cell, or 6.9 a nm²", "face": "NiSi(111)", "about": "Part of a network of reactions for the thermal atomic layer deposition of NiSi on itself. The slab was cut from the crystal at rev-vdW-DF2's lattice (a = 5.156, b = 3.364, c = 5.600 Å), and is 8.2 Å thick, with its lowest 57% of atoms held and Ni and Si outermost. In rev-vdW-DF2 it had the lowest surface energy, by only 1 to 3%, of 39 endings of 9 low-index faces that aren't polar, each in its smallest cell, at chemical potentials midway between those of the film's equilibria with its two neighbouring solids. In rev-vdW-DF2's tests of this slab with Cl, CO and an adatom, a finer k-mesh than the energies' moved an energy of adsorption by up to 0.01 eV (0.8%), a wider cell (where the site was the same) by 0.009 eV (0.7%), and more held layers by 0.03 eV (2.3%), where the percentages are of those energies' mean size.", "method": "Plane-wave PAW DFT in our DFT code. rev-vdW-DF2 made the structures and vibrations, from starts that learned potentials proposed, and r²SCAN+rVV10, optB88-vdW and RPBE are single points on those structures. optB88-vdW is close kin to rev-vdW-DF2, so their agreement shows little. RPBE has no dispersion, so it binds large fragments too weakly, to the slab and to each other. A star marks what is adsorbed. Energies are electronic, with no zero-point energy unless they say so. PET-MAD ran with D3 dispersion. The slab is Ni42Si48, with its lowest 51 atoms held, in a cell of 1.16 nm² by 27.5 Å, with a dipole correction. Its k-mesh is 2×2 shifted for structures and 3×3 shifted for energies, which are extrapolated from a Gaussian smearing of 0.2 eV. Each energy had a search for lower electronic states. rev-vdW-DF2's also tested for a magnet, and the other methods have spin only where it found one. In a bond or a structure the slab's atoms are marked (s) and the layer's (l), and z is from the slab's highest atom under the layer alone. Atoms count as bonded within 1.22 times the sum of their covalent radii plus 0.1 Å, and hollows of different stacking aren't told apart. Wavenumbers are with the slab held still, so by the reduced mass the stretch of a bond to one of its atoms is too low, by up to about half where that atom is much the lighter. The layer is held still too, so the stretch of a heavy atom's bond to one of its light atoms can be several times too low. The layer's copies are spectators, and whatever the equation names is added to them. Every structure has that same count, which stay whole on the slab but are arranged anew, and its energy is taken against the layer alone, as its own search arranged it, which needn't be the lowest way. What is added can squeeze the spectators into the rest of a small cell, which can cost more than on a wide face at this coverage. Only a metal atom that is added, bare or in a complex, may bond to spectators, and not if one of its ligands is their like. Any other bond to one counts as another species, and so as another step. Whether such a layer would form, or last at a process's temperature, isn't tested here. Each reactant and product is at its lowest found, in a cell of its own with the whole layer. But SiH3N(CH3)2* was sought by landing the free molecule, so a lower form may lie behind a barrier. A path may pass through such a form, and the values still count from the given one.", "the_layer_alone_in_rev-vdW-DF2": {"copies_by_their_bonds": {"Cl to 1 Si": 6, "Cl to 1 Ni and 1 Si": 2}}, "search": "The learned potential PET-MAD began 18 scans and 40 guesses with the bonds half made, tried tops in 80 further arrangements of the spectators, and refined the lowest. DFT tried 2 of its lowest paths, and a lower one may exist. Moves between sites, of the spectators too, are taken to be faster than the step.", "known_errors": ["Against 15 barriers of small molecules on Ru, Rh, Ir and NiAl, derived from measurements (three are those of functionals that match molecular beams, one of them RPBE), the mean absolute error was 0.41 eV (46% of the mean size) in rev-vdW-DF2, 0.50 (55%) in r²SCAN+rVV10, 0.35 (39%) in optB88-vdW and 0.16 (18%) in RPBE. On average rev-vdW-DF2 put the 7 from the gas 0.56 eV (77%) too low, the 5 splittings on the surface 0.29 eV (31%) too low and the 3 recombinations 0.28 eV (22%) too high. In rev-vdW-DF2, 29 differences between them of over 0.2 eV (0.87 on average) were 58% off, and 86% had the right sign. So rev-vdW-DF2 missed our pass mark (0.2 eV and 25%, with differences under 50% off and 85% right in sign). RPBE met it. Trends between faces are barely tested. No measured case had a halogen, a precursor or a large ligand, or was on Mo or a silicide.", "That check is of clean faces. Among spectators only two values were checked, water's binding among O on Ru and CO's barrier to burning among O on Rh (with 0.44 of a layer, against the measured 0.5), and the mean absolute error was 0.18 eV (20% of the mean size) in rev-vdW-DF2, 0.33 (37%) in r²SCAN+rVV10, 0.18 (21%) in optB88-vdW and 0.27 (30%) in RPBE. These are too few for a pass.", "A lower arrangement may exist. A fragment that is no step's reactant has seldom had such a start.", "Of 161 random states and tops on covered faces, a search twice as long from another seed found one lower by over 0.1 eV for 29 (18%), by 1.12 eV at most, and only a higher one for 25. It found one for 1 of the 2 that had none.", "In 14 random cases with no spin in the narrower cells, VASP's r²SCAN+rVV10 gave the saddles' heights over their two ends within 0.008 eV of this program's on average (1.0% of their mean size), and 0.04 eV at worst."], "outcome": "The top is a saddle that was converged on DFT's forces, with a negative curvature along its mode. DFT relaxations from its two sides gave the structures before and after it. Those could stop at 0.05 eV/Å, so either may be a shelf and no true minimum.", "top_above_the_reactants_eV": {"covered": {"r²SCAN+rVV10": 0.7, "optB88-vdW": 1.23, "RPBE": 1.32}, "clean": {"rev-vdW-DF2": 0.08, "r²SCAN+rVV10": 0.06, "optB88-vdW": 0.13, "RPBE": 0.12}}, "top_above_the_free_molecule_eV": {"covered": {"r²SCAN+rVV10": -0.12, "optB88-vdW": 0.42, "RPBE": 1.66, "signs": "differ"}, "clean": {"rev-vdW-DF2": -1.13, "r²SCAN+rVV10": -1.33, "optB88-vdW": -1.11, "RPBE": 0.03}}, "rise_of_the_top_from_the_clean_face_eV": {"r²SCAN+rVV10": 1.21, "optB88-vdW": 1.53, "RPBE": 1.64, "signs": "agree"}, "entrance": "PET-MAD pressed the molecule through the layer onto the slab and lifted it off in several ways, and DFT relaxed only the highest point of the lowest one or two, with the height of its centre held and springs that keep its bonds from stretching far, which can raise it. A point whose layer then moved by over 0.8 Å is passed over, so the easiest way in may be lower. It lay 3.4 Å from the slab, and at -0.42 eV against the free molecule in rev-vdW-DF2. So no clear barrier over the gas was seen, but the potential may hide one further in. The layer moved by up to 0.6 Å in that relaxation, so a point further in may lie higher.", "rates": {"about": "By transition-state theory, at kT/h over the highest in free energy of the top and the two sides, with no tunnelling, diffusion or count of equivalent paths. Where two fragments meet, a constant is per site, and is to be multiplied by both coverages. The adsorbate's atoms vibrate harmonically on a rigid slab, with imaginary modes and those under 50 cm⁻¹ raised to that, which understates the entropy of what is loosely bound. They leave out the layer's own vibrations and the entropy of its arrangements. The products apart have no energy here, so no rise to them is counted.", "°C": [200, 300, 400], "forward": {"rev-vdW-DF2_zero_point_change_to_the_top_eV": -0.04, "rev-vdW-DF2_prefactor_over_the_top_at_300_°C_per_s": "3.0e+11", "log10_rate_constant_per_s": {"rev-vdW-DF2": [1.4, 3.1, 4.4], "r²SCAN+rVV10": [4.4, 5.6, 6.5], "optB88-vdW": [-1.2, 1.0, 2.5], "RPBE": [-2.2, 0.2, 1.9], "range": [6.6, 5.4, 4.6], "range_without_RPBE": [5.6, 4.6, 4.0]}}, "from_the_gas": {"about": "Of an ideal gas that is trapped at every collision, and then either leaves or takes this step, on 15 sites a nm². It assumes a free way to where the path begins, which may be a ready hole in the layer, so the real chance may be orders of magnitude lower.", "collisions_per_site_and_s_at_10_Pa": [9300.0, 8500.0, 7800.0], "log10_chance_per_collision_if_the_way_in_is_free": {"rev-vdW-DF2": [-9.2, -8.6, -8.1], "r²SCAN+rVV10": [-5.3, -5.4, -5.4], "optB88-vdW": [-11.0, -10.1, -9.5], "RPBE": [-24.3, -21.1, -18.8], "range": [19.0, 15.7, 13.4], "range_without_RPBE": [5.7, 4.7, 4.1]}}}, "in_rev-vdW-DF2": {"apart": {"SiH3N(CH3)2*": "H to 1 Ni", "H*": "H to 1 Si"}, "along_the_path": {"before": {"eV_against_the_top_on_the_structures_mesh": -0.1, "parting_Si10–H11_Å": 1.66, "bonded": "Si to 2 Ni and 1 Si; H to 1 Si; H to 1 Ni (×2)"}, "top": {"eV_against_the_top_on_the_structures_mesh": 0.0, "parting_Si10–H11_Å": 2.2, "bonded": "Si to 2 Ni and 2 Si; H to 1 Si; H to 1 Ni (×2)"}, "after": {"eV_against_the_top_on_the_structures_mesh": -0.37, "parting_Si10–H11_Å": 2.94, "bonded": "Si to 2 Ni and 1 Si; H to 1 Si; H to 1 Ni (×2)"}}, "at_the_top": {"bonds_to_the_slab_Å": {"Si10–Ni(s)": [2.22, 2.24], "Si10–Si(s)": [2.8, 2.8], "H11–Si(s)": [1.54], "H12–Ni(s)": [1.58], "H13–Ni(s)": [1.6]}, "own_bonds_Å": {"C1–N5": 1.46, "N5–C6": 1.46, "N5–Si10": 1.69, "Si10–H12": 1.68, "Si10–H13": 1.64}, "bader_charge_e": -0.09, "bader_charges_e": {"C1": 0.34, "N5": -1.46, "C6": 0.33, "Si10": 2.03}, "work_function_eV": {"the_layer_alone": 5.57, "with_it": 4.67}, "wavenumbers_cm-1": "115i 70 97 138 184 189 214 245 322 384 401 496 517 645 700 717 990 1045 1056 1077 1125 1142 1252 1281 1401 1417 1428 1432 1441 1466 1618 1649 1865 2914 2918 2967 2972 3049 3050", "to_the_nearest_spectators_Å": ["H11–Cl(l) 2.58", "H13–Cl(l) 2.63", "H9–Cl(l) 2.64"], "structure_Å": "C1 0.00 0.00 3.66; H2 0.06 -0.82 2.94; H3 0.94 0.02 4.25; H4 -0.84 -0.20 4.35; N5 -0.20 1.28 3.00; C6 -0.32 2.40 3.94; H7 -1.17 2.22 4.61; H8 0.60 2.48 4.54; H9 -0.48 3.35 3.41; Si10 -0.21 1.49 1.32; H11 1.96 1.59 0.96; H12 0.15 -0.06 0.78; H13 -0.23 3.13 1.32; Ni(s) -0.67 0.30 -0.51; Si(s) 1.84 2.07 -0.49; Si(s) -2.39 2.15 -0.29; Ni(s) -0.22 3.02 -0.28; Cl(l) 2.58 -0.80 1.67; Cl(l) 1.98 4.35 2.04; Cl(l) -1.10 5.53 2.05"}}, "notes": ["On the clean face, the saddle's mode hardly changes the reacting Si–H distance, so it's mainly another motion, such as a turn, a slide or an approach to the slab.", "The two faces' tops are bound in unlike ways, so their difference includes a change of path.", "In RPBE the reactant lies above the free molecule at this structure, so barriers and rates from that state mean little there."], "doubts": ["Some of these results are doubtful; see the notes after them."], "notes_on_the_results": {"doubts": ["In rev-vdW-DF2 1 of 5 starts of SiH3N(CH3)2* on the clean face didn't stay as they were. The lowest of those became SiH2N(CH3)2* + H*, 0.48 eV below the given state, which may be short-lived.", "On PET-MAD 13 of 112 starts of SiH3N(CH3)2* on the clean face broke up, so it may split as it lands. Its state is only the lowest that stayed whole.", "The top, with the layer, moves an atom of the slab by about 1.25 Å, so it doesn't simply lie on the face as that was cut."]}, "run_times": ["a search for a fragment's layers with the learned potential PET-MAD (106 atoms): 2,197 s on 16 vCPUs (AMD EPYC).", "anneals by molecular dynamics, and relaxations with a learned potential, and not DFT (98 atoms): 112 s on one shared H100.", "relaxations with a learned potential, and not DFT (98 atoms): 1 s on one shared H100.", "rev-vdW-DF2 relaxation of a slab in our DFT code, 5 runs (98 atoms): 70 to 171 s each on 16 vCPUs (AMD EPYC, Intel Xeon).", "rev-vdW-DF2 single point on a slab in our DFT code, with a search for lower electronic states, 4 runs (98 to 111 atoms): 77 to 1,376 s each on 16 vCPUs (AMD EPYC, Intel Xeon).", "a search for a fragment's poses with the learned potential PET-MAD (103 atoms): 1,214 s on 16 vCPUs (AMD EPYC).", "a search for a step's saddles with the learned potential PET-MAD, 2 runs (103 to 111 atoms): 1,332 to 2,238 s each on 16 vCPUs (AMD EPYC, Intel Xeon).", "a search for a fragment's poses among spectators with the learned potential PET-MAD (111 atoms): 1,689 s on 16 vCPUs (Intel Xeon).", "rev-vdW-DF2 search for a saddle and its ends in our DFT code, with the learned potential PET-MAD choosing the steps (111 atoms): 869 s on 16 vCPUs (Intel Xeon).", "r²SCAN+rVV10 single point on a slab in our DFT code, with a search for lower electronic states, 2 runs (98 to 111 atoms): 129 to 168 s each on 16 vCPUs (AMD EPYC).", "optB88-vdW single point on a slab in our DFT code, with a search for lower electronic states, 2 runs (98 to 111 atoms): 130 to 227 s each on 16 vCPUs (Intel Xeon).", "RPBE single point on a slab in our DFT code, with a search for lower electronic states, 2 runs (98 to 111 atoms): 84 to 152 s each on 16 vCPUs (Intel Xeon).", "rev-vdW-DF2 force constants of an adsorbate by finite differences in our DFT code, 3 runs (111 atoms): 338 to 661 s each on 16 vCPUs (AMD EPYC, Intel Xeon)."]}